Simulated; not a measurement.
{"formula": "Ni2TiO4", "space_group": "Fd-3m", "property": "lattice thermal conductivity", "of": {"temperature_K": 600}, "method": {"name": "the phonons' Boltzmann equation with three-phonon, four-phonon and isotope scattering but none by spins, and wave-like tunnelling between branches, on forces from r²SCAN+U", "program": "The DFT code, phono3py 4.13 and FourPhonon 1.3, with our own scripts for the force constants", "known_error": "In our test of r²SCAN near 300 K on 44 crystals that are bonded in three dimensions, it lay typically 13% above single crystals' measured values and 50% above polycrystals', and one in ten was off by a factor of 2. None of those was a metal or a magnet, or held hydrogen."}, "notes": ["The crystal is taken as perfectly ordered, and any mixing of its elements on one kind of site, as in a solid solution, would usually lower the conductivity, and greatly if their masses differ widely.", "The conductivity is a mean over directions, for the perfect lattice as it is at 0 K, whether or not that survives to this temperature.", "The force constants were fitted to the forces in 44 randomly displaced supercells, with Born charges found by perturbation theory with PBEsol+U, on the crystal as relaxed in that, with a U of 6.2 eV on Ni.", "The forces are those of the ferromagnetic state that was calculated, at 0 K. Heat that the spins carry is left out, and so is their scattering of phonons. That scattering would lower the lattice's part, above all where the spins are disordered. In our test at 300 K, MnF₂, MnO and MnTe, and NiO and Fe₂O₃ with a U, came out at 0.7 to 1.4 times their measured conductivities, but Cr₂O₃ at 3.4 times.", "The strongest bonds set the cubic forces' share, which says little of a loosely held atom.", "The carriers' medians are weighted by the heat that each mode carries, and that of the free path needn't be the product of the other two. These medians follow whichever modes still carry the heat, so more scattering can raise them.", "Branches are counted from the lowest at each wavevector.", "The phonons' mesh has 729 wavevectors, and a listed mode's share of the heat is that of all its equivalent wavevectors together. The modes nearest Γ also stand for the longer waves that the mesh misses, so their shares, and those of the lowest frequencies, depend on the mesh.", "Tunnelling between branches is in the conductivity, and is left out of the shares of the heat and of the medians.", "The grains' walls are taken to scatter every phonon.", "The heat capacity and the diffusivity too are the vibrations' alone.", "Wavevectors q are in the reciprocal axes of the conventional cell.", "The remaining notes are on the crystal's structure and ground state.", "In our tests on oxides of divalent Mn or Ni, the gap in r²SCAN with a U was mostly too narrow, by up to 1.8 eV.", "r²SCAN+U can choose the wrong magnetic order, or give one to a crystal that really has none."], "structure": {"origin_choice": 2, "cell": {"a": 8.352}, "sites": [["Ni", "16c", 0, 0, 0], ["Ti", "8b", 0.375, 0.375, 0.375], ["O", "32e", 0.2477, 0.2477, 0.2477]], "relaxed_in": "r²SCAN+U (U = 2.4 eV on Ni and 1.4 eV on Ti)", "starting_structure": "a calculated one from the Alexandria database"}, "values": {"conductivity_W_per_m_K": 11, "isotopically_pure_conductivity_W_per_m_K": 11, "conductivity_in_100_nm_grains_W_per_m_K": 6.7, "frequency_below_which_heat_is_carried_in_100_nm_grains_cm-1": {"50%": 107, "90%": 245}, "percent_of_heat_by_the_lowest_three_branches_in_100_nm_grains": 72, "lattice_thermal_diffusivity_mm2_per_s": 3.0, "isochoric_heat_capacity_MJ_per_m3_K": 3.69, "heat_carriers": {"median_free_path_nm": 51, "median_speed_km_per_s": 3.7, "median_lifetime_ps": 11, "percent_of_heat_capacity_that_carries_half_the_heat": 0.47}, "frequency_below_which_heat_is_carried_cm-1": {"50%": 75, "90%": 204}, "percent_of_heat_by_frequency_cm-1": {"0 to 50": 25, "50 to 100": 37, "100 to 150": 21, "150 to 200": 6, "200 to 250": 5, "250 to 300": 2, "over 300": 4}, "percent_of_heat_by_branch": {"1": 22, "2": 36, "3": 26, "4": 1, "5": 1, "6": 2, "7 to 42": 12}, "modes_that_carry_the_most_heat": [{"branch": 3, "at": "q = (1/9, 1/9, 1/9)", "equivalent_wavevectors": 8, "frequency_cm-1": 58, "speed_km_per_s": 7.4, "lifetime_ps": 41, "percent_of_heat": 12.4}, {"branch": 1, "at": "q = (2/9, 0, 0)", "equivalent_wavevectors": 6, "frequency_cm-1": 35, "speed_km_per_s": 3.9, "lifetime_ps": 99, "percent_of_heat": 5.9}, {"branch": 2, "at": "q = (2/9, 0, 0)", "equivalent_wavevectors": 6, "frequency_cm-1": 35, "speed_km_per_s": 3.9, "lifetime_ps": 99, "percent_of_heat": 5.9}, {"branch": 2, "at": "q = (2/9, 2/9, 0)", "equivalent_wavevectors": 12, "frequency_cm-1": 50, "speed_km_per_s": 3.9, "lifetime_ps": 46, "percent_of_heat": 4.5}, {"branch": 2, "at": "q = (1/9, 1/9, 1/9)", "equivalent_wavevectors": 8, "frequency_cm-1": 28, "speed_km_per_s": 3.6, "lifetime_ps": 51, "percent_of_heat": 3.7}, {"branch": 1, "at": "q = (1/9, 1/9, 1/9)", "equivalent_wavevectors": 8, "frequency_cm-1": 28, "speed_km_per_s": 3.6, "lifetime_ps": 51, "percent_of_heat": 3.7}, {"branch": 3, "at": "q = (2/9, 2/9, 0)", "equivalent_wavevectors": 12, "frequency_cm-1": 92, "speed_km_per_s": 7.0, "lifetime_ps": 11, "percent_of_heat": 3.4}, {"branch": 2, "at": "q = (1/3, 1/9, 1/9)", "equivalent_wavevectors": 24, "frequency_cm-1": 56, "speed_km_per_s": 3.7, "lifetime_ps": 21, "percent_of_heat": 3.4}], "heat_capacity_weighted_anharmonic_linewidth_percent_of_frequency": 3.1, "cubic_forces_at_classical_thermal_displacements_percent_of_harmonic": 24, "four_phonon_percent_of_heat_carrying_phonons_scattering": 7, "tunnelling_percent_of_conductivity": 7}, "ground_state": {"method": "r²SCAN+U", "program": "dft", "energy_above_hull_meV_per_atom": 3, "magnetic_order": "ferromagnetic"}, "notes_on_the_results": {"notes": ["The conductivity would be 8% higher without four-phonon scattering, and unchanged in the relaxation-time approximation.", "Our own correction for the longest sound waves, which phono3py's mesh samples poorly, gives 15% of the conductivity.", "Tunnelling isn't calculated again for the mean values without four-phonon scattering, with one isotope of each element and in grains, but is held at 0.74 W/(m K).", "By the fitted force constants, the lowest optical mode at Γ is 163 cm⁻¹, with 89% of its kinetic energy on Ni and 11% on O; and the lowest mode of the waves that double the cell, at L, is 112 cm⁻¹, moving the atoms mostly across the wavevector, with 65% of its kinetic energy on Ni and 26% on O.", "A separate calculation of its harmonic spectrum, by frozen waves, found no imaginary mode at its own wavevectors.", "The remaining notes are on the crystal's structure and ground state.", "The gap depends on the magnetic order: on the k-points of the final runs in r²SCAN+U, an order with opposed spins at +0.7 meV per Ni has a gap about 0.3 eV wider than the given order's."]}, "run_times": {"this_property": ["Drawing of randomly displaced supercells: 1 s on 4 vCPUs (Intel Xeon).", "r²SCAN+U single point, 48 runs (spin-polarised): from 15 s (56 atoms, 6 k-points) to 53 s (70 atoms, 12 k-points) on 16 vCPUs (AMD EPYC), summing to 23 min.", "PBEsol+U single point, 2 runs (14 atoms, spin-polarised): 9 s (4×4×4 k-mesh) and 13 s (7×7×7 k-mesh) on 4 vCPUs (AMD EPYC).", "PBEsol+U relaxation (14 atoms, 4×4×4 k-mesh, spin-polarised, 5 steps): 13 s on 4 vCPUs (AMD EPYC).", "PBEsol+U single point with band energies, 2 runs (14 atoms, 7×7×7 k-mesh, spin-polarised): 12 s (bands at 2 k-points) and 13 s (bands at 33 k-points) on 4 vCPUs (AMD EPYC).", "PBEsol+U DFPT permittivity and Born charges with their ground state (14 atoms, 4×4×4 k-mesh, 4×4×4 k-mesh for the field's response in a reduced basis, spin-polarised): 1.7 min on 4 vCPUs (AMD EPYC).", "phono3py and FourPhonon, phonon Boltzmann transport with three-phonon scattering and randomly sampled four-phonon processes, after a fit of force constants to given forces (14 atoms, 729 three-phonon q-points): 87 s on 16 vCPUs (AMD EPYC).", "Together these used 6.7 vCPU-hours."]}}